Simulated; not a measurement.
{"formula": "GdZnGa", "space_group": "P6_3/mmc", "property": "Bader charges", "method": {"name": "r²SCAN, with Bader's analysis of the density", "program": "our DFT code", "known_error": "In our tests on over 100 crystals, our DFT code's and VASP's mean charges of an element differed by 0.01 e in the median, and by about 0.3 e at most, in perchlorates, where our DFT code's match a calculation with all the electrons."}, "notes": ["A Bader charge is not an oxidation state: in a salt it's usually smaller, and in an alloy it also counts how the atoms share the space.", "Our own script averages the atoms' charges, and gives any maximum of the density on a bond between two like atoms of a non-metal or metalloid to those atoms.", "Electrons between the atoms, as in an electride, count as an atom's unless the density has a maximum there.", "The remaining notes are on the crystal's structure and ground state.", "A real form can lie above another if it is made at high pressure or temperature. DFT can also misrank two forms, as r²SCAN puts rutile above anatase, and hcp Co above bcc.", "r²SCAN can choose the wrong magnetic order in a metal."], "caution": "The crystal's structure or ground state is in some doubt; see the notes after the results.", "structure": {"cell": {"a": 4.406, "c": 7.296}, "sites": [["Gd", "2a", 0, 0, 0], ["Zn", "2c", "1/3", "2/3", 0.25], ["Ga", "2d", "1/3", "2/3", 0.75]], "relaxed_in": "r²SCAN", "starting_structure": "a calculated one from the Materials Project"}, "values": {"mean_charges_e": {"Gd": 1.45, "Zn": -0.52, "Ga": -0.93}, "mean_basin_volumes_Å3": {"Gd": 18.7, "Zn": 19.4, "Ga": 23.3}}, "ground_state": {"method": "r²SCAN", "program": "our DFT code", "energy_above_hull_meV_per_atom": 19, "magnetic_order": "ferromagnetic"}, "notes_on_the_results": {"notes": ["The remaining notes are on the crystal's structure and ground state.", "The crystal lies 19 meV per atom above another structure of this formula, one built by analogy with a form of ErZnGa, in space group P6_3mc."]}, "run_times": {"this_property": ["Our DFT code, r²SCAN single point with Bader charges (6 atoms, 1,008 k-points, spin-polarised): 50 s on 4 vCPUs (AMD EPYC)."]}}